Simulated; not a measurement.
{"formula": "Y4AgInO", "space_group": "Cmcm", "property": "plasma frequency and Fermi velocity", "method": {"name": "r²SCAN", "program": "The DFT code and BoltzTraP2 26.3.1", "known_error": "In our tests on 28 metals, its plasma frequencies missed the measured ones by 13% in the median and were mostly too high, most of all in the magnets Fe and FeSn, at 1.7 and 2.6 times the measured."}, "notes": ["BoltzTraP2 interpolated the bands from 1845 irreducible k-points. The sums over the Fermi surface are at 300 K, without spin–orbit coupling. The plasma frequency is Drude's, unscreened. All electrons are taken to have one mean free path λ, which isn't calculated. Correlations that make electrons heavier are left out.", "The remaining notes are on the crystal's structure and ground state.", "r²SCAN puts Cu's and Ag's filled d levels too high, so such a compound's gap is typically 0.6 to 1.1 eV too narrow, and can close."], "caution": "Some of these results are doubtful; see the notes after them.", "structure": {"cell": {"a": 6.671, "b": 15.201, "c": 6.673}, "sites": [["Y", "4c", 0, 0.065, 0.25], ["Y", "4c", 0, 0.4184, 0.25], ["Y", "8d", 0.25, 0.25, 0], ["Ag", "4c", 0, 0.8788, 0.25], ["In", "4c", 0, 0.6171, 0.25], ["O", "4c", 0, 0.2567, 0.25]], "relaxed_in": "r²SCAN", "starting_structure": "a calculated one from the Alexandria database"}, "values": {"plasma_frequency_eV": 1.0, "rms_fermi_velocity_1e5_m_per_s": 2.4, "resistivity_times_mean_free_path_1e-16_ohm_m2": 133, "lowest_plasma_frequency_eV": 0.92, "highest_plasma_frequency_eV": 1.13, "resistivity_times_mean_free_path_along_best_axis_1e-16_ohm_m2": 102, "resistivity_times_mean_free_path_along_worst_axis_1e-16_ohm_m2": 159}, "ground_state": {"method": "r²SCAN", "program": "dft", "energy_above_hull_meV_per_atom": 86, "magnetic_order": "none"}, "notes_on_the_results": {"notes": ["The plasma frequency is 1.13 eV along b, 0.93 along a and 0.92 along c, with a root mean square of 1.00. On their own k-mesh, these sums have 0.16 states per eV and atom at the Fermi level.", "The resistivity times λ is 102 × 10⁻¹⁶ Ω m² along b, 156 along c and 159 along a, with a harmonic mean of 133.", "In this method it has few carriers, whose number rests on a slight overlap of the bands, so these figures are only rough."]}, "run_times": {"this_property": ["r²SCAN single point with band energies, 9 runs (14 atoms, 144 k-points): from 14 s (bands at 268 k-points) to 2.0 min (bands at 754 k-points) on 16 vCPUs, summing to 6.3 min.", "BoltzTraP2, band interpolation and Boltzmann transport, 5 runs (14 atoms): from 2 s (7 bands, 42 irreducible k-points) to 18 s (8 bands, 1,845 irreducible k-points) on 4 vCPUs (Intel Xeon), summing to 30 s.", "Together these used 1.7 vCPU-hours."]}}